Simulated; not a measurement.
{"formula": "Na3Ba2NpO6", "space_group": "C2/m", "property": "effective masses", "method": {"name": "r²SCAN without spin–orbit coupling or phonons, as the bare bands' conductivity masses, averaged over each edge's carriers at 300 K", "program": "The DFT code and BoltzTraP2 26.3.1"}, "notes": ["A carrier's mass is the harmonic mean over directions.", "The distance to the next band is the least at one k-point, among the states within 0.1 eV of the edge.", "A density-of-states mass is that of one band with both spins which would hold as many carriers.", "The moments are held in their order, which a real crystal may have lost at 300 K. Another order, even of nearly the same energy, can halve or double a heavy mass.", "In reality an actinide's 5f bands are much changed by spin–orbit coupling and by correlation, which are left out, so the figures for any edge that is made of them are only a rough guide.", "Coordinates of k are in the reciprocal axes of the conventional cell.", "The remaining notes are on the crystal's structure and ground state.", "A partly filled 5f shell has several states in r²SCAN, and a calculation can end in one that is up to 0.1 eV per atom above the lowest, with another gap and another ranking of the magnetic orders.", "The ground state's moments on neptunium are the spins alone, without the orbital moments that spin–orbit coupling brings. The real moments on neptunium, and their order, may be quite different, or they may vanish.", "r²SCAN puts the filled 5f levels of neptunium too high and the empty ones too low, so the real gap may be much wider than r²SCAN's, as it was by 1.5 to 2 eV in our tests of three dioxides.", "With spin–orbit coupling a gap in r²SCAN is usually too narrow, so it needn't be nearer the real one than the gap without.", "r²SCAN can choose the wrong magnetic order, or give one to a crystal that really has none."], "caution": "Some of these results are doubtful; see the notes after them.", "values": {"electron_mass_mₑ": 11, "electron_masses_by_direction_mₑ": {"at 4° from the normal to the bc plane": 6.3, "at 4° from c": 17, "along b": 21}, "electron_density_of_states_mass_mₑ": 7.1, "effective_density_of_conduction_states_at_300_K_per_cm3": 4.8e+20, "conduction_bottom_at": "near k = (0, 0.67, 0)", "distance_to_the_next_conduction_band_of_its_spin_eV": 0.01, "distance_to_the_conduction_bottom_of_the_other_spin_eV": 0.48, "hole_mass_mₑ": 16, "hole_masses_by_direction_mₑ": {"at 2° from c": 8.5, "at 2° from the normal to the bc plane": 24, "along b": 33}, "hole_density_of_states_mass_mₑ": 9.8, "effective_density_of_valence_states_at_300_K_per_cm3": 7.6e+20, "valence_top_at": "zone-boundary point k = (0, 1, 0.5)", "distance_to_the_next_valence_band_of_its_spin_eV": 0.53, "distance_to_the_valence_top_of_the_other_spin_eV": 2.05}, "structure": {"cell": {"a": 6.387, "b": 11.536, "c": 5.9, "beta": 109.73}, "sites": [["Na", "2a", 0, 0, 0], ["Na", "4g", 0, 0.3703, 0], ["Ba", "4h", 0, 0.1697, 0.5], ["Np", "2d", 0, 0.5, 0.5], ["O", "4i", 0.2752, 0, 0.7109], ["O", "8j", 0.2048, 0.3673, 0.724]], "relaxed_in": "r²SCAN", "starting_structure": "a calculated one from the Alexandria database"}, "ground_state": {"method": "r²SCAN", "program": "dft", "energy_above_hull_meV_per_atom": 47, "magnetic_order": "ferromagnetic", "kind_of_order_is_decided_in_this_method": false}, "notes_on_the_results": {"notes": ["HSE06 puts the conduction bottom at zone-boundary point k = (0, 1, 0), so the electrons' masses may differ from these.", "The gap of these bands, 1.09 eV, is well under HSE06's, 2.98, so their edges may be other states than the real ones, or have other shapes.", "The remaining notes are on the crystal's structure and ground state.", "The magnetic order is undecided, since the lowest states are too close to rank with confidence.", "The gap depends on the order: in r²SCAN and on the same k-points, another state, with opposed spins and no net moment, has a gap that is 0.06 eV wider."], "on_the_method": {"known_error": "We have no test on magnets or on bands as narrow as its electrons' and holes', whose masses depend strongly on the functional, and whose real carriers often hop as small polarons."}}, "run_times": {"this_property": ["r²SCAN single point with band energies, 6 runs (12 atoms, 192 k-points, spin-polarised): from 48 s (bands at 35 k-points) to 83 s (bands at 285 k-points) on 16 vCPUs (Intel Xeon), summing to 6.1 min.", "BoltzTraP2, band interpolation and Boltzmann transport (12 atoms, 6 bands, 364 irreducible k-points): 7 s on 4 vCPUs (AMD EPYC).", "Together these used 98 vCPU-minutes."]}}